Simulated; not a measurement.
{"formula": "AuTeI", "space_group": "P2_1/c", "property": "Seebeck coefficient against doping and temperature", "of": {"carriers": "holes"}, "method": {"name": "Boltzmann equation at a constant relaxation time, on HSE06's bands with spin–orbit coupling, as our own script fitted them to its levels and r²SCAN's", "program": "The DFT code and BoltzTraP2 26.3.1", "known_error": "In our tests on 16 doped crystals with gaps under 1 eV in r²SCAN, it missed 66 measured coefficients by 20 μV/K in the median, and nine in ten by under 70."}, "notes": ["BoltzTraP2 interpolated the bands from 537 k-points that symmetry leaves distinct, and misses further points near the edges by about 3 meV.", "Each mass is that of one parabolic band with as many holes and the same conductivity or Seebeck coefficient. Those are of the holes alone, and count the undoped crystal's own among them.", "The values without an axis are for grains of all orientations side by side. In so low a symmetry the axes are the conductivity's principal ones, which are found anew at each doping and temperature.", "While one sign of carrier conducts, the coefficient depends on how the relaxation time changes with energy, and not on its length. The second set of values has scattering in proportion to the density of states, which in doped crystals missed measurements by more, nearly always falling short, and sometimes had the wrong sign.", "The highest power factor is sought among the dopings of 10¹⁷ to 10²¹ per cm³ that give the coefficient the carriers' own sign, and leave the Fermi level within 0.5 eV of the gap.", "Doping only moves the Fermi level in the static crystal's bands, which is crude at 10²¹ per cm³. Phonon drag and polarons are left out, and whether the crystal can be so doped or so heated isn't calculated.", "The remaining notes are on the crystal's structure and ground state.", "With spin–orbit coupling a gap in r²SCAN+rVV10 is usually too narrow, so it needn't be nearer the real one than the gap without."], "caution": "Some of these results are doubtful; see the notes after them.", "values": {"net_doping_per_cm3": [1e+18, 1e+19, 1e+20, 1e+21], "seebeck_coefficient_microvolt_per_K": {"300 K": [525, 328, 142, 48], "600 K": [622, 424, 233, 92], "900 K": [556, 486, 293, 125]}, "seebeck_coefficient_with_scattering_by_density_of_states_microvolt_per_K": {"300 K": [479, 283, 97, -7], "600 K": [558, 360, 165, 15], "900 K": [556, 415, 220, 51]}, "seebeck_coefficient_by_axis_microvolt_per_K": {"best conducting": {"300 K": [514, 317, 130, 40], "600 K": [603, 405, 214, 79], "900 K": [586, 466, 273, 109]}, "second": {"300 K": [550, 352, 159, 72], "600 K": [636, 438, 244, 124], "900 K": [389, 493, 349, 157]}, "third": {"300 K": [594, 397, 210, 46], "600 K": [700, 502, 306, 92], "900 K": [654, 546, 302, 130]}}, "conductivity_over_relaxation_time_1e18_per_ohm_m_s": {"300 K": [0.039, 0.38, 3.4, 17], "600 K": [0.027, 0.27, 2.5, 15], "900 K": [0.023, 0.19, 1.8, 13]}, "conductivity_over_relaxation_time_by_axis_1e18_per_ohm_m_s": {"best conducting": {"300 K": [0.091, 0.89, 7.6, 29], "600 K": [0.056, 0.55, 5.0, 26], "900 K": [0.041, 0.36, 3.4, 22]}, "second": {"300 K": [0.018, 0.18, 1.8, 12], "600 K": [0.014, 0.14, 1.4, 11], "900 K": [0.014, 0.11, 1.1, 10]}, "third": {"300 K": [0.0082, 0.083, 0.95, 10], "600 K": [0.011, 0.11, 1.1, 9.2], "900 K": [0.012, 0.11, 1.1, 7.9]}}, "undoped_seebeck_coefficient_microvolt_per_K": {"600 K": -33, "900 K": -48}, "undoped_seebeck_coefficient_with_scattering_by_density_of_states_microvolt_per_K": {"600 K": 427, "900 K": 249}, "undoped_seebeck_coefficient_by_axis_microvolt_per_K": {"best conducting": {"600 K": 315, "900 K": 155}, "second": {"600 K": -598, "900 K": -418}, "third": {"600 K": 105, "900 K": 172}}, "undoped_conductivity_over_relaxation_time_1e18_per_ohm_m_s": {"600 K": 0.00019, "900 K": 0.012}, "undoped_conductivity_over_relaxation_time_by_axis_1e18_per_ohm_m_s": {"best conducting": {"600 K": 0.00029, "900 K": 0.018}, "second": {"600 K": 0.0002, "900 K": 0.013}, "third": {"600 K": 6.7e-05, "900 K": 0.0054}}, "undoped_carriers_of_each_sign_per_cm3": {"600 K": 3400000000000000.0, "900 K": 3e+17}, "fermi_level_below_the_valence_band_top_eV": {"300 K": [-0.1, -0.04, 0.04, 0.18], "600 K": [-0.26, -0.14, -0.01, 0.16], "900 K": [-0.45, -0.27, -0.09, 0.13]}, "conductivity_mass_in_electron_masses": {"300 K": [0.72, 0.73, 0.82, 1.7], "600 K": [1.0, 1.1, 1.1, 1.8], "900 K": [1.5, 1.5, 1.5, 2.1]}, "seebeck_mass_in_electron_masses": {"300 K": [1.3, 1.3, 1.2, 1.6], "600 K": [1.3, 1.4, 1.4, 1.6], "900 K": [1.5, 1.5, 1.5, 1.6]}, "highest_power_factor_over_relaxation_time_1e10_W_per_m_K2_s": {"300 K": 7.1, "600 K": 15, "900 K": 23}, "doping_at_that_power_factor_per_cm3": {"300 K": 7e+19, "600 K": 3e+20, "900 K": 5e+20}, "seebeck_coefficient_at_that_power_factor_microvolt_per_K": {"300 K": 168, "600 K": 159, "900 K": 168}, "gap_of_these_bands_eV": 1.15}, "structure": {"cell": {"a": 7.282, "b": 7.672, "c": 7.309, "beta": 105.5}, "sites": [["Au", "4e", 0.0312, 0.1372, 0.2663], ["Te", "4e", 0.1764, 0.634, 0.9862], ["I", "4e", 0.3214, 0.0899, 0.1063]], "relaxed_in": "r²SCAN+rVV10", "starting_structure": "a measured one from the Crystallography Open Database"}, "ground_state": {"method": "r²SCAN+rVV10", "program": "dft", "energy_above_hull_meV_per_atom": 0, "magnetic_order": "none"}, "notes_on_the_results": {"notes": ["The bands are r²SCAN's, corrected by a fit to HSE06's own levels at 36 k-points. Near the edges the fit misses a point that is left out of it by about 6 meV, on average.", "The bands have a gap of 1.15 eV, against a gap of 0.89 eV in r²SCAN with spin–orbit coupling.", "Within 0.3 eV of their top, the valence bands have maxima at Γ (one valley), at a point near k = (0, 0.21, 0) (2 valleys, 0.22 eV lower) and at Γ (one valley, 0.29 eV lower). Here k is in the reciprocal axes of the conventional cell. Valleys with a barrier of under 15 meV between them count as one.", "The undoped crystal's own electrons and holes change the coefficient by 10 μV/K or more up to 10¹⁸ per cm³ at 900 K, and the second set's often at heavier doping and lower temperature too. Those values hang on the gap, and on giving electrons and holes the same relaxation time.", "The undoped values hang on the gap, and the coefficient above all on the assumption that electrons and holes have the same relaxation time. At 600 and 900 K the two sets disagree even in its sign, so the bands alone don't settle it. At 600 K they hold only for a perfect crystal, since a real one's defects can outnumber so few carriers. At 600 K the coefficient can be tens of μV/K off, since the sums count no state over 18 kT from the Fermi level. At 300 K the gap is too wide for the sums to give them.", "The remaining notes are on the crystal's structure and ground state.", "In our tests on compounds of Rh, Ir, Pd, Pt or Au with oxygen or a halogen, so narrow a gap in r²SCAN+rVV10 was typically 45 to 65% narrower than HSE06's, which may itself be too wide."]}, "run_times": {"this_property": ["r²SCAN single point (12 atoms, 30 k-points): 7 s on 4 vCPUs (AMD EPYC).", "r²SCAN single point (12 atoms, 5×5×5 k-mesh): 15 s on 16 vCPUs (Intel Xeon).", "r²SCAN single point with band energies, 3 runs (12 atoms, 30 k-points): from 13 s (bands at 74 k-points) to 17 s (bands at 79 k-points) on 16 vCPUs, summing to 46 s.", "r²SCAN+SOC single point with band energies, 13 runs (12 atoms, 30 k-points): from 17 s (bands at 6 k-points) to 87 s (bands at 57 k-points) on 16 vCPUs, summing to 11 min.", "Gaussian-process model of a hybrid's correction to the bands, 3 runs: 2 to 4 s each on 4 vCPUs (AMD EPYC), summing to 8 s.", "HSE06+SOC single point with band energies, 4 runs (12 atoms, 12 k-points, light settings): from 1.8 min to 2.7 min (both of those: bands at 6 k-points) on 32 vCPUs (Intel Xeon), summing to 8.8 min.", "BoltzTraP2, band interpolation and Boltzmann transport (12 atoms, 10 bands, 537 irreducible k-points): 25 s on 4 vCPUs (AMD EPYC).", "BoltzTraP2, band interpolation and search for valleys (12 atoms, 10 bands, 537 irreducible k-points): 18 s on 4 vCPUs (AMD EPYC).", "Together these used 8.0 vCPU-hours."]}}